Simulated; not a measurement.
{"formula": "Eu2TeI2", "space_group": "P-3m1", "property": "band gap", "method": {"name": "HSE06, without phonons or spin–orbit coupling", "program": "our DFT code", "known_error": "In our tests on three rock-salt chalcogenides of divalent europium, HSE06's gap was 1 to 1.5 eV narrower than the measured one, and we have no test on its other compounds."}, "notes": ["The least direct gap is taken within one spin.", "With divalent europium this gap depends on the code: VASP's is usually about 0.3 eV narrower than our DFT code's.", "Spin–orbit coupling, which is left out, may narrow this gap.", "In our tests on 207 iodides, it took 0.2 eV off the gap in the median, and up to 0.5.", "HSE06 with spin–orbit coupling isn't set up here for magnets.", "The remaining notes are on the crystal's structure and ground state.", "r²SCAN can make the volume of a compound of divalent Eu 5% too small.", "r²SCAN puts europium's filled 4f states too high, so the real gap may be much wider than r²SCAN's.", "The ground state's two gaps alone don't show whether spin–orbit coupling has inverted the bands.", "r²SCAN+rVV10 can choose the wrong magnetic order, or give one to a crystal that really has none."], "caution": "The crystal's structure or ground state is in some doubt; see the notes after the results.", "values": {"band_gap_eV": 1.88, "gap_type": "indirect", "valence_top_at": "Γ", "conduction_bottom_at": "M", "least_direct_gap_eV": 2.15, "least_direct_gap_at": "M", "band_gap_with_spin_orbit_eV": null}, "structure": {"cell": {"a": 4.624, "c": 10.78}, "sites": [["Eu", "2d", "1/3", "2/3", 0.1752], ["Te", "1a", 0, 0, 0], ["I", "2d", "1/3", "2/3", 0.6563]], "relaxed_in": "r²SCAN+rVV10", "starting_structure": "a calculated one, made by putting other elements into a structure from the Materials Project or the Crystallography Open Database and relaxing it with the learned potential PET-OMat"}, "ground_state": {"method": "r²SCAN+rVV10", "program": "our DFT code", "energy_above_hull_meV_per_atom": 10, "band_gap_eV": 0.26, "band_gap_with_spin_orbit_eV": 0.09, "magnetic_order": "ferromagnetic", "kind_of_order_is_decided_in_this_method": false}, "notes_on_the_results": {"notes": ["Both edges belong to the majority spin.", "The remaining notes are on the crystal's structure and ground state.", "The magnetic order is undecided, since the lowest states are too close to rank with confidence.", "The gap depends on the order: in r²SCAN+rVV10 and on the same k-points, another state, with opposed spins and no net moment, has a gap that is 0.09 eV wider."]}, "run_times": {"this_property": ["Our DFT code, HSE06 single point with band energies (5 atoms, 50 k-points, bands at 4 k-points, spin-polarised): 47 s on 16 vCPUs (Intel Xeon)."]}}